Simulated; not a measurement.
{"series": "The ions of W(OH)ₙ, in the gas", "what_changes": "the number of OH ligands, n", "about": "These values are gathered from the members' own records, and the series may have further members that aren't given here. A pair of members is compared in the methods that have both. The methods disagree on it if two put it in opposite orders, each by more than any stated margin, and it's otherwise too close to tell if one is within that margin. Signs are counted likewise. A percentage is null where the mean size is within the margin. Agreement between methods doesn't show that they're right.", "quantities": [{"quantity": "the vertical ionisation energy, in eV", "methods_and_checks": ["Single points in PySCF, in a triple-zeta basis with diffuse functions (quadruple zeta for CCSD(T)), on ωB97X-D3(BJ) structures, with a shared spin–orbit shift and, unless the value is vertical, zero-point energy. A member may never have been made. The check that follows covers only the members that are marked as within it. On 24 measured vertical ionisation energies of transition metals' compounds (d⁰ and d¹⁰ halides and oxides, metallocenes and two carbonyls), ωB97M-V is off by a mean of 0.22 eV (2.3%), which passes the limit of 5% that was set beforehand, as do its trends."], "members": [{"member": "W(OH)", "note": "The methods disagree on the spin of W(OH): the sextet is lower in PBE0-D3(BJ) and r²SCAN-D4, by up to 0.45 eV. The relaxed W(OH) is taken as the quartet in every method.", "ωB97M-V": 7.56, "PBE0-D3(BJ)": 7.21, "r²SCAN-D4": 7.08, "B2GP-PLYP-D3(BJ)": 7.4, "CCSD(T)": 7.47}, {"member": "W(OH)2", "note": "The methods disagree on the spin of W(OH)2: the singlet is lower in r²SCAN-D4, by up to 0.12 eV. The relaxed W(OH)2 is taken as the triplet in every method.", "ωB97M-V": 7.26, "PBE0-D3(BJ)": 6.86, "r²SCAN-D4": 6.63, "B2GP-PLYP-D3(BJ)": 7.04, "CCSD(T)": 7.02}, {"member": "W(OH)3", "note": "The doublet of W(OH)3 lies too close to its quartet to be sure of its spin.", "ωB97M-V": 7.68, "PBE0-D3(BJ)": 7.7, "r²SCAN-D4": 7.55, "B2GP-PLYP-D3(BJ)": 7.59, "CCSD(T)": 7.67}, {"member": "W(OH)4", "ωB97M-V": 7.4, "PBE0-D3(BJ)": 7.16, "r²SCAN-D4": 6.97, "B2GP-PLYP-D3(BJ)": 7.21, "CCSD(T)": 7.33}], "agreement": {"margin": 0.05, "all methods": {"on_each_member's_sign": {"agree": 4, "disagree": 0}, "on_each_pair's_order": {"agree": 5, "disagree": 0, "too_close_to_tell": 1}}, "PBE0-D3(BJ) against ωB97M-V": {"on_each_member's_sign": {"agree": 4, "disagree": 0}, "on_each_pair's_order": {"agree": 5, "disagree": 0, "too_close_to_tell": 1}, "mean_difference": -0.242, "mean_absolute_difference_as_percent_of_the_mean_size": 3.4, "mean_absolute_difference_in_changes_between_members_as_percent_of_their_mean_size": 96.5}, "r²SCAN-D4 against ωB97M-V": {"on_each_member's_sign": {"agree": 4, "disagree": 0}, "on_each_pair's_order": {"agree": 6, "disagree": 0}, "mean_difference": -0.417, "mean_absolute_difference_as_percent_of_the_mean_size": 5.6, "mean_absolute_difference_in_changes_between_members_as_percent_of_their_mean_size": 109.2}, "B2GP-PLYP-D3(BJ) against ωB97M-V": {"on_each_member's_sign": {"agree": 4, "disagree": 0}, "on_each_pair's_order": {"agree": 6, "disagree": 0}, "mean_difference": -0.165, "mean_absolute_difference_as_percent_of_the_mean_size": 2.2, "mean_absolute_difference_in_changes_between_members_as_percent_of_their_mean_size": 29.6}, "CCSD(T) against ωB97M-V": {"on_each_member's_sign": {"agree": 4, "disagree": 0}, "on_each_pair's_order": {"agree": 6, "disagree": 0}, "mean_difference": -0.103, "mean_absolute_difference_as_percent_of_the_mean_size": 1.4, "mean_absolute_difference_in_changes_between_members_as_percent_of_their_mean_size": 50.0}}}, {"quantity": "the adiabatic ionisation energy, in eV", "methods_and_checks": ["Single points in PySCF, in a triple-zeta basis with diffuse functions (quadruple zeta for CCSD(T)), on ωB97X-D3(BJ) structures, with a shared spin–orbit shift and, unless the value is vertical, zero-point energy. A member may never have been made. Each ion has the lowest form that any start reached. Other isomers weren't searched for, and may lie lower. The check that follows covers only the members that are marked as within it. On 23 measured adiabatic ionisation energies of transition metals' compounds (small oxides, carbonyls, Cp compounds and three monofluorides), ωB97M-V is off by a mean of 0.22 eV (2.9%), which passes the limit of 5% that was set beforehand, as do its trends."], "members": [{"member": "W(OH)", "note": "The methods disagree on the spin of W(OH): the sextet is lower in PBE0-D3(BJ) and r²SCAN-D4, by up to 0.45 eV. The relaxed W(OH) is taken as the quartet in every method.", "ωB97M-V": 7.5, "PBE0-D3(BJ)": 7.15, "r²SCAN-D4": 7.03, "B2GP-PLYP-D3(BJ)": 7.35, "CCSD(T)": 7.43}, {"member": "W(OH)2", "note": "The methods disagree on the spin of W(OH)2: the singlet is lower in r²SCAN-D4, by up to 0.12 eV. The relaxed W(OH)2 is taken as the triplet in every method.", "ωB97M-V": 7.22, "PBE0-D3(BJ)": 6.82, "r²SCAN-D4": 6.6, "B2GP-PLYP-D3(BJ)": 7.01, "CCSD(T)": 6.99}, {"member": "W(OH)3", "note": "The doublet of W(OH)3 lies too close to its quartet to be sure of its spin.", "ωB97M-V": 6.21, "PBE0-D3(BJ)": 6.46, "r²SCAN-D4": 6.38, "B2GP-PLYP-D3(BJ)": 6.19, "CCSD(T)": 6.3}, {"member": "W(OH)4", "ωB97M-V": 6.66, "PBE0-D3(BJ)": 6.46, "r²SCAN-D4": 6.4, "B2GP-PLYP-D3(BJ)": 6.57, "CCSD(T)": 6.74}], "agreement": {"margin": 0.05, "all methods": {"on_each_member's_sign": {"agree": 4, "disagree": 0}, "on_each_pair's_order": {"agree": 5, "disagree": 0, "too_close_to_tell": 1}}, "PBE0-D3(BJ) against ωB97M-V": {"on_each_member's_sign": {"agree": 4, "disagree": 0}, "on_each_pair's_order": {"agree": 5, "disagree": 0, "too_close_to_tell": 1}, "mean_difference": -0.175, "mean_absolute_difference_as_percent_of_the_mean_size": 4.3, "mean_absolute_difference_in_changes_between_members_as_percent_of_their_mean_size": 47.4}, "r²SCAN-D4 against ωB97M-V": {"on_each_member's_sign": {"agree": 4, "disagree": 0}, "on_each_pair's_order": {"agree": 5, "disagree": 0, "too_close_to_tell": 1}, "mean_difference": -0.295, "mean_absolute_difference_as_percent_of_the_mean_size": 5.5, "mean_absolute_difference_in_changes_between_members_as_percent_of_their_mean_size": 58.2}, "B2GP-PLYP-D3(BJ) against ωB97M-V": {"on_each_member's_sign": {"agree": 4, "disagree": 0}, "on_each_pair's_order": {"agree": 6, "disagree": 0}, "mean_difference": -0.117, "mean_absolute_difference_as_percent_of_the_mean_size": 1.7, "mean_absolute_difference_in_changes_between_members_as_percent_of_their_mean_size": 14.2}, "CCSD(T) against ωB97M-V": {"on_each_member's_sign": {"agree": 4, "disagree": 0}, "on_each_pair's_order": {"agree": 6, "disagree": 0}, "mean_difference": -0.0325, "mean_absolute_difference_as_percent_of_the_mean_size": 1.7, "mean_absolute_difference_in_changes_between_members_as_percent_of_their_mean_size": 25.1}}}, {"quantity": "the adiabatic electron affinity, in eV", "methods_and_checks": ["Single points in PySCF, in a triple-zeta basis with diffuse functions (quadruple zeta for CCSD(T)), on ωB97X-D3(BJ) structures, with a shared spin–orbit shift and, unless the value is vertical, zero-point energy. A member may never have been made. Each ion has the lowest form that any start reached. Other isomers weren't searched for, and may lie lower. The check that follows covers only the members that are marked as within it. On 36 measured adiabatic electron affinities of transition metals' compounds (mostly oxides and carbonyls, with only two halides), ωB97M-V is off by a mean of 0.20 eV (9.8%), which passes the limit of 12% that was set beforehand, as do its trends."], "members": [{"member": "W(OH)", "note": "The methods disagree on the spin of W(OH): the sextet is lower in PBE0-D3(BJ) and r²SCAN-D4, by up to 0.45 eV. The relaxed W(OH) is taken as the quartet in every method. In PBE0-D3(BJ) and r²SCAN-D4 the adiabatic affinity is above the vertical detachment energy, by up to 0.41 eV in electronic energy, which a method's own lowest structures and states couldn't give. These are single points on ωB97X-D3(BJ)'s, so at least one of the two values is poor there.", "ωB97M-V": 0.83, "PBE0-D3(BJ)": 0.93, "r²SCAN-D4": 1.01, "B2GP-PLYP-D3(BJ)": 0.79, "CCSD(T)": 0.91}, {"member": "W(OH)2", "note": "The methods disagree on the spin of W(OH)2: the singlet is lower in r²SCAN-D4, by up to 0.12 eV. The relaxed W(OH)2 is taken as the triplet in every method.", "ωB97M-V": 0.36, "PBE0-D3(BJ)": 0.49, "r²SCAN-D4": 0.53, "B2GP-PLYP-D3(BJ)": 0.35, "CCSD(T)": 0.52}, {"member": "W(OH)3", "note": "The doublet of W(OH)3 lies too close to its quartet to be sure of its spin. In the reference determinant of B2GP-PLYP-D3(BJ), W(OH)3⁻ is a mixture of spins (⟨S²⟩ is 2.36, against 2.00 for a pure triplet), which makes B2GP-PLYP-D3(BJ) less sure.", "ωB97M-V": 0.84, "PBE0-D3(BJ)": 0.75, "r²SCAN-D4": 0.79, "B2GP-PLYP-D3(BJ)": 0.82, "CCSD(T)": 0.98}, {"member": "W(OH)4", "ωB97M-V": 0.81, "PBE0-D3(BJ)": 0.64, "r²SCAN-D4": 0.54, "B2GP-PLYP-D3(BJ)": 0.71, "CCSD(T)": 0.89}], "agreement": {"margin": 0.05, "all methods": {"on_each_member's_sign": {"agree": 4, "disagree": 0}, "on_each_pair's_order": {"agree": 2, "disagree": 1, "too_close_to_tell": 3}}, "PBE0-D3(BJ) against ωB97M-V": {"on_each_member's_sign": {"agree": 4, "disagree": 0}, "on_each_pair's_order": {"agree": 3, "disagree": 0, "too_close_to_tell": 3}, "mean_difference": -0.0075, "mean_absolute_difference_as_percent_of_the_mean_size": 17.3, "mean_absolute_difference_in_changes_between_members_as_percent_of_their_mean_size": 74.7}, "r²SCAN-D4 against ωB97M-V": {"on_each_member's_sign": {"agree": 4, "disagree": 0}, "on_each_pair's_order": {"agree": 2, "disagree": 0, "too_close_to_tell": 4}, "mean_difference": 0.0075, "mean_absolute_difference_as_percent_of_the_mean_size": 23.6, "mean_absolute_difference_in_changes_between_members_as_percent_of_their_mean_size": 107.5}, "B2GP-PLYP-D3(BJ) against ωB97M-V": {"on_each_member's_sign": {"agree": 4, "disagree": 0}, "on_each_pair's_order": {"agree": 3, "disagree": 0, "too_close_to_tell": 3}, "mean_difference": -0.0425, "mean_absolute_difference_as_percent_of_the_mean_size": 6.0, "mean_absolute_difference_in_changes_between_members_as_percent_of_their_mean_size": 19.9}, "CCSD(T) against ωB97M-V": {"on_each_member's_sign": {"agree": 4, "disagree": 0}, "on_each_pair's_order": {"agree": 3, "disagree": 0, "too_close_to_tell": 3}, "mean_difference": 0.115, "mean_absolute_difference_as_percent_of_the_mean_size": 16.2, "mean_absolute_difference_in_changes_between_members_as_percent_of_their_mean_size": 20.5}}}, {"quantity": "the peak of the total cross section for ionisation by electrons, in Å²", "methods_and_checks": ["The binary-encounter-Bethe (BEB) model, on PySCF's Hartree–Fock orbitals with its threshold moved to DFT's ionisation energy, or on G₀W₀'s levels from ωB97X-D3(BJ). Both have core potentials beyond Ne. On 1 measured peak cross section of a transition metal's compound, BEB on Hartree–Fock's levels is off by 0.30 Å² (2.0%), but that is too few to judge."], "members": [{"member": "W(OH)", "note": "The methods disagree on the spin of W(OH): the sextet is lower in PBE0-D3(BJ) and r²SCAN-D4, by up to 0.45 eV. The relaxed W(OH) is taken as the quartet in every method.", "BEB on Hartree–Fock's levels": 7.36, "BEB on G₀W₀'s levels": 9.19}, {"member": "W(OH)2", "note": "The methods disagree on the spin of W(OH)2: the singlet is lower in r²SCAN-D4, by up to 0.12 eV. The relaxed W(OH)2 is taken as the triplet in every method.", "BEB on Hartree–Fock's levels": 8.87, "BEB on G₀W₀'s levels": 10.9}, {"member": "W(OH)3", "note": "The doublet of W(OH)3 lies too close to its quartet to be sure of its spin.", "BEB on Hartree–Fock's levels": 10.5, "BEB on G₀W₀'s levels": 12.2}, {"member": "W(OH)4", "BEB on Hartree–Fock's levels": 12.0, "BEB on G₀W₀'s levels": 14.3}], "agreement": {"BEB on G₀W₀'s levels against BEB on Hartree–Fock's levels": {"on_each_member's_sign": {"agree": 4, "disagree": 0}, "on_each_pair's_order": {"agree": 6, "disagree": 0}, "mean_difference": 1.97, "mean_absolute_difference_as_percent_of_the_mean_size": 20.3, "mean_absolute_difference_in_changes_between_members_as_percent_of_their_mean_size": 12.9}}}, {"quantity": "the mean static electronic polarisability, in Å³", "methods_and_checks": ["ωB97M-V without its VV10 term, in PySCF, with all electrons in x2c-TZVPPall and diffuse functions. The polarisability is the electronic part alone, from the dipole in small static fields. The check that follows covers only the members that are marked as within it. On 16 measured polarisabilities (of hydrides, halides, three metallocenes and OsO4), ωB97M-V is off by a mean of 0.31 Å³ (3.6%), which passes the limit of 6% that was set beforehand, as do its trends."], "members": [{"member": "W(OH)", "note": "The methods disagree on the spin of W(OH): the sextet is lower in PBE0-D3(BJ) and r²SCAN-D4, by up to 0.45 eV. The relaxed W(OH) is taken as the quartet in every method.", "ωB97M-V": 11.0}, {"member": "W(OH)2", "note": "The methods disagree on the spin of W(OH)2: the singlet is lower in r²SCAN-D4, by up to 0.12 eV. The relaxed W(OH)2 is taken as the triplet in every method.", "ωB97M-V": 9.4}, {"member": "W(OH)3", "note": "The doublet of W(OH)3 lies too close to its quartet to be sure of its spin.", "ωB97M-V": 8.37}, {"member": "W(OH)4", "ωB97M-V": 9.68}]}]}